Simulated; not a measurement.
{"formula": "Tl4SnSe3", "space_group": "I4/mcm", "property": "orbital make-up of the electronic states", "method": {"name": "r²SCAN+rVV10, with Löwdin's projections of the states", "program": "our DFT code", "known_error": "In our tests on 61 crystals, our DFT code and VASP agreed within 0.05 eV on a centre and 1 point on a share nine times in ten, but another choice of orbitals often changes a share by 10 to 60% of itself, and typically moves a centre by 0.1 eV, or by 0.3 for an early metal's d and 0.7 for a metal's p."}, "notes": ["Our DFT code projects the states on free atoms' orbitals, made orthogonal by Löwdin's method, and our own script averages over energy, so counts and shares are approximate.", "A shell's centre is the mean energy of the middle 80% of its filled states, over all its element's atoms, and its marks are the means around their 10% and 90% points. Its count includes its share of the bonds, so a formally empty shell has one too.", "Energies are from the Fermi level, and states are counted down to −17 eV. A shell may have gaps between its marks, so its centre is a mean and needn't be a level. Weight in a distant band can pull a mark far out, and the centre too.", "Densities of states are of both spins, and are converged to about 5%, except beside narrow peaks and in dips. Those at the Fermi level are averaged over about 0.1 eV, so beside a steep edge they take in its tail.", "The rest of the states lies in shells that aren't named, such as most elements' outer s, or in no orbital, as between the atoms.", "These states are calculated without spin–orbit coupling, which would split Se 4p, Sn 5p and Tl 6p.", "The remaining notes are on the crystal's structure and ground state.", "A real form can lie above another if it is made at high pressure or temperature. DFT can also misrank two forms, as r²SCAN puts rutile above anatase, and hcp Co above bcc.", "The ground state's two gaps alone don't show whether spin–orbit coupling has inverted the bands."], "caution": "The crystal's structure or ground state is in some doubt; see the notes after the results.", "structure": {"cell": {"a": 8.425, "c": 12.521}, "sites": [["Tl", "16l", 0.1481, 0.6481, 0.1573], ["Sn", "4c", 0, 0, 0], ["Se", "4a", 0, 0, 0.25], ["Se", "8h", 0.3339, 0.8339, 0]], "relaxed_in": "r²SCAN+rVV10", "starting_structure": "a calculated one from the Materials Project"}, "values": {"filled_shells": {"Tl 6s": {"electrons_per_atom": 1.7, "centre_eV": -5.2, "lower_mark_eV": -7.5, "upper_mark_eV": -1.3}, "Tl 6p": {"electrons_per_atom": 1.2, "centre_eV": null, "lower_mark_eV": null, "upper_mark_eV": -1.5}, "Sn 5s": {"electrons_per_atom": 1.8, "centre_eV": -6.28, "lower_mark_eV": -8.2, "upper_mark_eV": -1.3}, "Sn 5p": {"electrons_per_atom": 1.6, "centre_eV": null, "lower_mark_eV": null, "upper_mark_eV": -1.4}, "Se 4p": {"electrons_per_atom": 4.5, "centre_eV": -2.48, "lower_mark_eV": -5.8, "upper_mark_eV": -1.0}}, "states_at_the_fermi_level_per_eV_per_atom": 0.004, "mean_states_per_eV_per_atom_in_ranges_from_the_fermi_level": {"−1.5 to 0 eV": 0.42, "−0.3 to 0 eV": 0.02, "0 to 0.3 eV": 0.004, "0 to 1.5 eV": 0.23}, "shares_at_the_fermi_level_percent": {"Se 4p": 43, "Tl 6s": 31, "Tl 6p": 12, "Sn 5p": 10, "Sn 5s": 1, "the rest": 4}, "states_at_the_fermi_level_per_eV_per_atom_of_its_element": {"Tl 6s": 0.003, "Tl 6p": 0.001, "Sn 5s": 0.0, "Sn 5p": 0.003, "Se 4p": 0.005}}, "ground_state": {"method": "r²SCAN+rVV10", "program": "our DFT code", "energy_above_hull_meV_per_atom": 35, "magnetic_order": "none"}, "notes_on_the_results": {"notes": ["Part of Tl 6p lies far down, among the s bands, which pull its lower mark down to −12.9 eV, and can pull its centre too, which comes out at −4.87 eV, so neither is given as a value.", "Part of Sn 5p lies far down, among the s bands, which pull its lower mark down to −11.0 eV, and can pull its centre too, which comes out at −3.90 eV, so neither is given as a value.", "Within 1.5 eV of the Fermi level the density of states, per eV and atom and averaged over about 0.1 eV, is highest (0.77) at −1.25 eV. Within 1.5 eV of the Fermi level it is lowest (0.002) at +0.05 eV.", "The remaining notes are on the crystal's structure and ground state.", "The crystal lies 35 meV per atom above another structure of this formula, one from the Materials Project in space group P2_1.", "The ground state's bands, in r²SCAN+rVV10, touch or overlap only slightly, and that functional can close a real gap."]}, "run_times": {"this_property": ["Our DFT code, r²SCAN+rVV10 single point with density of states (16 atoms, 6×6×6 k-mesh, 11×11×11 k-mesh for the density of states): 52 s on 16 vCPUs (AMD EPYC)."]}}